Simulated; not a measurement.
{"formula": "Hf2C", "space_group": "Fd-3m", "property": "plasma frequency and Fermi velocity", "method": {"name": "r²SCAN", "program": "The DFT code and BoltzTraP2 26.3.1", "known_error": "In our tests on 28 metals, its plasma frequencies missed the measured ones by 13% in the median and were mostly too high, most of all in the magnets Fe and FeSn, at 1.7 and 2.6 times the measured."}, "notes": ["BoltzTraP2 interpolated the bands from 4495 irreducible k-points. The sums over the Fermi surface are at 300 K, without spin–orbit coupling. The plasma frequency is Drude's, unscreened. All electrons are taken to have one mean free path λ, which isn't calculated. Correlations that make electrons heavier are left out."], "values": {"plasma_frequency_eV": 2.77, "rms_fermi_velocity_1e5_m_per_s": 3.81, "resistivity_times_mean_free_path_1e-16_ohm_m2": 29.7}, "structure": {"origin_choice": 2, "cell": {"a": 9.244}, "sites": [["Hf", "32e", 0.2445, 0.2445, 0.2445], ["C", "16c", 0, 0, 0]], "relaxed_in": "r²SCAN", "starting_structure": "a calculated one from the Alexandria database"}, "ground_state": {"method": "r²SCAN", "program": "dft", "energy_above_hull_meV_per_atom": 8, "magnetic_order": "none"}, "notes_on_the_results": {"notes": ["On their own k-mesh, these sums have 0.33 states per eV and atom at the Fermi level."]}, "run_times": {"this_property": ["r²SCAN single point with band energies, 2 runs (12 atoms, 6×6×6 k-mesh): 17 s (bands at 20 k-points) and 22 s (bands at 45 k-points) on 4 vCPUs (AMD EPYC).", "r²SCAN single point with band energies, 13 runs (12 atoms, 6×6×6 k-mesh): from 11 s (bands at 104 k-points) to 86 s (bands at 1,499 k-points) on 16 vCPUs (AMD EPYC), summing to 7.0 min.", "BoltzTraP2, band interpolation and Boltzmann transport, 6 runs (12 atoms): from 4 s (5 bands, 20 irreducible k-points) to 52 s (7 bands, 1,661 irreducible k-points) on 4 vCPUs (Intel Xeon), summing to 95 s.", "BoltzTraP2, band interpolation and Boltzmann transport (12 atoms, 7 bands, 4,495 irreducible k-points): 3.5 min on 32 vCPUs (Intel Xeon).", "Together these used 3.9 vCPU-hours."]}}